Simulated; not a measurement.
{"formula": "Li6GeO4Br2", "space_group": "F-43m", "property": "spin–orbit splittings at the band edges", "method": {"name": "r²SCAN with spin–orbit coupling", "program": "dft", "known_error": "In our tests on 11 semiconductors with no atom heavier than tellurium, r²SCAN's split-off energies were typically 5% under the measured ones (in Carrier and Wei, arXiv:cond-mat/0403409), while its gaps are usually too narrow, and its spin splittings have had only one test against measurement (Sakano et al., arXiv:1205.3005)."}, "notes": ["The bands, and so the gap, were made self-consistent with spin–orbit coupling, with no atom moved.", "The remaining notes are on the crystal's structure and ground state.", "The gap in r²SCAN is typically 20 to 30% too narrow, by our tests."], "structure": {"cell": {"a": 8.909}, "sites": [["Li", "24f", 0.2766, 0, 0], ["Ge", "4c", 0.25, 0.25, 0.25], ["O", "16e", 0.3649, 0.3649, 0.3649], ["Br", "4a", 0, 0, 0], ["Br", "4d", 0.75, 0.75, 0.75]], "relaxed_in": "r²SCAN", "starting_structure": "a calculated one, made by putting other elements into a structure from the Materials Project or the Crystallography Open Database and relaxing it with the learned potential PET-OMat"}, "values": {"r²SCAN_gap_without_the_coupling_eV": 4.99, "r²SCAN_gap_with_the_coupling_eV": 4.88, "valence_top_at": "Γ", "conduction_bottom_at": "Γ", "valence_split_off_energy_eV": 0.32, "valence_spin_splitting_meV": 0, "conduction_spin_splitting_meV": 0, "conduction_spin_splitting_coefficient_α_eV_Å": "under 0.05"}, "ground_state": {"method": "r²SCAN", "program": "dft", "energy_above_hull_meV_per_atom": 26, "magnetic_order": "none"}, "notes_on_the_results": {"notes": ["Without the coupling, the valence edge at Γ is a threefold level. With it, the edge there is fourfold, counting spins, and a twofold level lies 318 meV lower, which is the split-off energy.", "Without the coupling, the conduction edge isn't a threefold level that lies clear of the other bands, so it gets no split-off energy.", "Spins at the valence edge: the band's two branches lie within 1 meV of each other. At Γ the level is fourfold, or nearly, so no one linear coefficient describes it.", "Spins at the conduction edge: the band's two branches lie within 1 meV of each other. Near Γ they have no splitting that is linear in k, or one with a coefficient under 0.05 eV Å."]}, "run_times": {"this_property": ["r²SCAN+SOC single point with band energies (13 atoms, 4×4×4 k-mesh, with a search for the band edges over many further k-points): 12 s on 16 vCPUs (Intel Xeon)."]}}